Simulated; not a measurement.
{"formula": "Ba20Ru11IrO48", "space_group": "Pm", "property": "Mössbauer parameters", "of": {"nucleus": "193Ir"}, "method": {"name": "r²SCAN", "program": "dft", "known_error": "These runs use the DFT code's usual PAW data, as the ground state did."}, "notes": ["The hyperfine field rests on the calculated magnetic order, leaves out its orbital and dipolar parts, which can be as large, and isn't given as a value. It has hardly been tested at this nucleus, and may be several times off.", "Spin–orbit coupling is left out, which can move the gradients at and beside Ir. In our tests it moved some heavy elements' by next to nothing, and Bi's in Bi₂Se₃ by over half.", "The gradients are those of the magnetic state, whose order, uneven filling of the orbitals or slight distortion can give a site a gradient or an asymmetry that the structure's symmetry forbids.", "The remaining notes are on the crystal's structure and ground state.", "The magnetic orders were compared without spin–orbit coupling, which is strong on Ru, and can change which is lowest.", "r²SCAN can choose the wrong magnetic order, or give one to a crystal that really has none."], "caution": "The crystal's structure or ground state is in some doubt; see the notes after the results.", "structure": {"cell": {"a": 10.917, "b": 5.89, "c": 19.745, "beta": 90.06}, "sites": [["Ba", "1a", 0, 0, 0], ["Ba", "1a", 0.0127, 0, 0.6238], ["Ba", "1a", 0.1524, 0, 0.4306], ["Ba", "1a", 0.1716, 0, 0.8277], ["Ba", "1a", 0.3105, 0, 0.2241], ["Ba", "1a", 0.4992, 0, 0.0086], ["Ba", "1a", 0.5127, 0, 0.3849], ["Ba", "1a", 0.6526, 0, 0.5778], ["Ba", "1a", 0.6704, 0, 0.1805], ["Ba", "1a", 0.8101, 0, 0.7846], ["Ba", "1b", 0.0848, 0.5, 0.2844], ["Ba", "1b", 0.2223, 0.5, 0.6812], ["Ba", "1b", 0.2439, 0.5, 0.0786], ["Ba", "1b", 0.3816, 0.5, 0.8847], ["Ba", "1b", 0.3953, 0.5, 0.5096], ["Ba", "1b", 0.5844, 0.5, 0.724], ["Ba", "1b", 0.7219, 0.5, 0.3277], ["Ba", "1b", 0.7423, 0.5, 0.9307], ["Ba", "1b", 0.8816, 0.5, 0.1236], ["Ba", "1b", 0.8961, 0.5, 0.4994], ["Ru", "1a", 0.3184, 0, 0.5817], ["Ru", "1a", 0.4134, 0, 0.6971], ["Ru", "1a", 0.5035, 0, 0.8242], ["Ru", "1a", 0.8188, 0, 0.4268], ["Ru", "1a", 0.9133, 0, 0.3113], ["Ru", "1a", 1.0033, 0, 0.1843], ["Ru", "1b", 0.0762, 0.5, 0.9272], ["Ru", "1b", 0.3913, 0.5, 0.3249], ["Ru", "1b", 0.5743, 0.5, 0.0818], ["Ru", "1b", 0.8908, 0.5, 0.6845], ["Ru", "1b", 0.9812, 0.5, 0.8117], ["Ir", "1b", 0.4811, 0.5, 0.1962], ["O", "1a", 0.0887, 0, 0.2772], ["O", "1a", 0.2334, 0, 0.6742], ["O", "1a", 0.388, 0, 0.8944], ["O", "1a", 0.4151, 0, 0.5021], ["O", "1a", 0.5888, 0, 0.7313], ["O", "1a", 0.7334, 0, 0.3343], ["O", "1a", 0.8878, 0, 0.1139], ["O", "1a", 0.9158, 0, 0.5064], ["O", "1b", 0.1611, 0.5, 0.8345], ["O", "1b", 0.3073, 0.5, 0.2298], ["O", "1b", 0.4795, 0.5, 1.0018], ["O", "1b", 0.5057, 0.5, 0.3956], ["O", "1b", 0.6609, 0.5, 0.1746], ["O", "1b", 0.8057, 0.5, 0.7775], ["O", "1b", 0.979, 0.5, 0.0065], ["O", "1b", 1.0059, 0.5, 0.6141], ["O", "2c", 0.1005, 0.2336, 0.1494], ["O", "2c", 0.1803, 0.2709, 0.9595], ["O", "2c", 0.2143, 0.2294, 0.5495], ["O", "2c", 0.2927, 0.2667, 0.3587], ["O", "2c", 0.3896, 0.2241, 0.7707], ["O", "2c", 0.4401, 0.234, 0.6248], ["O", "2c", 0.4557, 0.2594, 0.1231], ["O", "2c", 0.5036, 0.2741, 0.2712], ["O", "2c", 0.6008, 0.2332, 0.8592], ["O", "2c", 0.6793, 0.2724, 0.0495], ["O", "2c", 0.7149, 0.2294, 0.4591], ["O", "2c", 0.7934, 0.2666, 0.6497], ["O", "2c", 0.8896, 0.2241, 0.2377], ["O", "2c", 0.9402, 0.2341, 0.3836], ["O", "2c", 0.9547, 0.2659, 0.8839], ["O", "2c", 1.0049, 0.276, 0.738]], "relaxed_in": "r²SCAN", "starting_structure": "a guess, made by putting other elements into another crystal's structure, and relaxing or resizing it with learned potentials"}, "values": {"sites": {"Ir": {"isomer_shift_mm_per_s": -0.75, "quadrupole_splitting_mm_per_s": 5.62, "Vzz_1e21_V_per_m2": 36.5, "asymmetry": 0.0, "Vzz_axis": "at 50° to its shortest bond (to O)", "contact_hyperfine_field_T": null}}}, "ground_state": {"method": "r²SCAN", "program": "dft", "energy_above_hull_meV_per_atom": 0, "magnetic_order": "ferrimagnetic"}, "notes_on_the_results": {"notes": ["The parameters are for atoms at rest. Velocities are for the γ ray of 73 keV. The splitting has the sign of eQVzz, for the ground level's tabulated quadrupole moment Q of +751 mb (Stone, IAEA, INDC(NDS)-0833, 2021).", "At Ir the calculation gives a contact hyperfine field of size 4.5 T.", "By Löwdin's projections in the DFT code, Ir's d orbitals hold 7.08 electrons, and dxy + dx²−y² − (dxz + dyz)/2 − dz² is +0.56, with z along the axis of Vzz. These counts move charge from anions to cations, so they compare only between sites with like neighbours, and to about 0.03 electron. A positive imbalance makes Vzz more positive, but uneven p orbitals, which aren't counted, often outweigh it.", "The isomer shift is against Ir metal, from the density at the nucleus by a straight line that is fitted to the measured shifts of 7 sites. So few sites make the known error itself unsure, and five of them are complex ions, which we calculated in salts of our own choice.", "The remaining notes are on the crystal's structure and ground state.", "The ground state's band edges weren't searched for again with spin–orbit coupling, so its gap with that may be too wide.", "Without a U, the gap in r²SCAN of a compound with moments on an open d shell can be several times too narrow."]}, "run_times": {"this_property": ["r²SCAN single point with electric field gradients (80 atoms, 40 k-points, spin-polarised): 5.2 min on 16 vCPUs (Intel Xeon).", "r²SCAN single point (80 atoms, 40 k-points, spin-polarised): 23 min on 16 vCPUs (Intel Xeon).", "Together these used 7.4 vCPU-hours."]}}